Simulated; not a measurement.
{"formula": "C20H16N4O16Yb2", "space_group": "P-1", "property": "electric field gradients and quadrupole couplings", "method": {"name": "r²SCAN+rVV10", "program": "dft", "known_error": "In our tests on 74 crystals, none a known magnet or with a U, 83 quadrupole couplings lay typically 10% from the measured ones, but small ones can be far off, and in four salts with nearly degenerate d orbitals Fe's Mössbauer splittings were mostly 1.6 to 3 times too large."}, "notes": ["The gradients are for atoms at rest. Vzz is the tensor's principal value of largest size. A coupling is the size of eQVzz/h, for the isotope's tabulated quadrupole moment Q (Stone, IAEA, INDC(NDS)-0833, 2021). A site's number counts its element's sites in the structure's order.", "Spin–orbit coupling is left out, which can move the gradients at and beside Yb. In our tests it moved some heavy elements' by next to nothing, and Bi's in Bi₂Se₃ by over half.", "The gradients are those of the magnetic state, whose order, uneven filling of the orbitals or slight distortion can give a site a gradient or an asymmetry that the structure's symmetry forbids. Where it makes a site's atoms differ, the largest is given. An NQR line leaves out the hyperfine field of that order, which would split it.", "Our tests had no ²H, and no ¹⁴N in a molecule. Where water or a CH₃, NH₃ or NH₄ group turns, a measured coupling is an average, and can be far smaller.", "The remaining notes are on the crystal's structure and ground state.", "r²SCAN binds trivalent Yb too weakly, by about 0.6 eV for each Yb atom beyond its usual error, and divalent YbCl₂ by 0.4, in our tests against measurement. It also puts Yb's filled 4f levels too high, which narrows the gap of a compound of divalent Yb or closes it.", "Beside the open 4f shell of trivalent Ce, Eu or Yb, the gap in r²SCAN+rVV10 usually opens at the 4f levels, and was 4 to 8 times too narrow in our tests on five oxides.", "r²SCAN+rVV10 can choose the wrong magnetic order, or give one to a crystal that really has none."], "caution": "Some of these results are doubtful; see the notes after them.", "structure": {"cell": {"a": 6.658, "b": 7.334, "c": 11.896, "alpha": 86.88, "beta": 77.1, "gamma": 81.13}, "sites": [["N", "2i", 0.0932, 0.2856, 0.11], ["N", "2i", 0.2478, 0.6349, 0.8765], ["H", "2i", 0.1059, 0.6008, 0.7368], ["H", "2i", 0.2272, 0.2703, 0.1391], ["H", "2i", 0.2651, 0.8063, 0.533], ["H", "2i", 0.3508, 0.1209, 0.8967], ["H", "2i", 0.3487, 0.4977, 0.2764], ["H", "2i", 0.4167, 0.6854, 0.0693], ["H", "2i", 0.4094, 0.7787, 0.4105], ["H", "2i", 0.4849, 0.649, 0.7923], ["Yb", "2i", 0.3231, 0.1663, 0.4222], ["C", "2i", 0.0572, 0.2403, 0.0062], ["C", "2i", 0.0862, 0.5468, 0.515], ["C", "2i", 0.0908, 0.1377, 0.8161], ["C", "2i", 0.0922, 0.6427, 0.824], ["C", "2i", 0.1257, 0.8084, 0.1745], ["C", "2i", 0.1592, 0.7064, 0.9837], ["C", "2i", 0.1843, 0.1608, 0.9068], ["C", "2i", 0.2302, 0.8483, 0.2673], ["C", "2i", 0.2271, 0.0739, 0.7034], ["C", "2i", 0.2514, 0.7289, 0.0751], ["O", "2i", 0.0286, 0.703, 0.5613], ["O", "2i", 0.1767, 0.1463, 0.6131], ["O", "2i", 0.1882, 0.0088, 0.3073], ["O", "2i", 0.2676, 0.4639, 0.4925], ["O", "2i", 0.3615, 0.7214, 0.2964], ["O", "2i", 0.3736, 0.3636, 0.2613], ["O", "2i", 0.387, 0.9577, 0.7052], ["O", "2i", 0.3943, 0.8445, 0.4859]], "relaxed_in": "r²SCAN+rVV10", "starting_structure": "a measured one from the Crystallography Open Database"}, "values": {"sites": {"N1": {"Vzz_1e21_V_per_m2": -5.45, "asymmetry": 0.3, "Vzz_axis": "at 90° to the line to its nearest atom, an H", "isotope": "14N", "quadrupole_coupling_size_MHz": 2.7, "highest_NQR_line_MHz": 2.22}, "N2": {"Vzz_1e21_V_per_m2": -6.38, "asymmetry": 0.37, "Vzz_axis": "at 50° to its shortest bond (to C)", "isotope": "14N", "quadrupole_coupling_size_MHz": 3.15, "highest_NQR_line_MHz": 2.66}, "H1": {"Vzz_1e21_V_per_m2": 2.86, "asymmetry": 0.09, "isotope": "2H", "quadrupole_coupling_size_MHz": 0.198, "highest_NQR_line_MHz": 0.152}, "H2": {"Vzz_1e21_V_per_m2": 3.37, "asymmetry": 0.14, "isotope": "2H", "quadrupole_coupling_size_MHz": 0.233, "highest_NQR_line_MHz": 0.183}, "H3": {"Vzz_1e21_V_per_m2": 3.23, "asymmetry": 0.09, "isotope": "2H", "quadrupole_coupling_size_MHz": 0.223, "highest_NQR_line_MHz": 0.173}, "H4": {"Vzz_1e21_V_per_m2": 2.91, "asymmetry": 0.06, "isotope": "2H", "quadrupole_coupling_size_MHz": 0.201, "highest_NQR_line_MHz": 0.154}, "H5": {"Vzz_1e21_V_per_m2": 3.02, "asymmetry": 0.11, "isotope": "2H", "quadrupole_coupling_size_MHz": 0.209, "highest_NQR_line_MHz": 0.162}, "H6": {"Vzz_1e21_V_per_m2": 2.85, "asymmetry": 0.06, "isotope": "2H", "quadrupole_coupling_size_MHz": 0.197, "highest_NQR_line_MHz": 0.151}, "H7": {"Vzz_1e21_V_per_m2": 2.14, "asymmetry": 0.14, "isotope": "2H", "quadrupole_coupling_size_MHz": 0.148, "highest_NQR_line_MHz": 0.116}, "H8": {"Vzz_1e21_V_per_m2": 2.54, "asymmetry": 0.1, "isotope": "2H", "quadrupole_coupling_size_MHz": 0.175, "highest_NQR_line_MHz": 0.136}, "Yb": {"Vzz_1e21_V_per_m2": null}, "C1": {"Vzz_1e21_V_per_m2": -2.61, "asymmetry": 0.12}, "C2": {"Vzz_1e21_V_per_m2": 3.68, "asymmetry": 0.29}, "C3": {"Vzz_1e21_V_per_m2": 1.86, "asymmetry": 0.38}, "C4": {"Vzz_1e21_V_per_m2": -2.72, "asymmetry": 0.53}, "C5": {"Vzz_1e21_V_per_m2": 2.07, "asymmetry": 0.36}, "C6": {"Vzz_1e21_V_per_m2": -2.12, "asymmetry": 0.63}, "C7": {"Vzz_1e21_V_per_m2": 2.41, "asymmetry": 0.19}, "C8": {"Vzz_1e21_V_per_m2": 3.82, "asymmetry": 0.38}, "C9": {"Vzz_1e21_V_per_m2": 3.69, "asymmetry": 0.42}, "C10": {"Vzz_1e21_V_per_m2": 2.46, "asymmetry": 0.1}, "O1": {"Vzz_1e21_V_per_m2": -10.6, "asymmetry": 0.75, "isotope": "17O", "quadrupole_coupling_size_MHz": 6.56, "highest_NQR_line_MHz": 1.81}, "O2": {"Vzz_1e21_V_per_m2": -11.9, "asymmetry": 0.77, "isotope": "17O", "quadrupole_coupling_size_MHz": 7.34, "highest_NQR_line_MHz": 2.02}, "O3": {"Vzz_1e21_V_per_m2": -12.2, "asymmetry": 0.75, "isotope": "17O", "quadrupole_coupling_size_MHz": 7.56, "highest_NQR_line_MHz": 2.08}, "O4": {"Vzz_1e21_V_per_m2": -12.4, "asymmetry": 0.43, "isotope": "17O", "quadrupole_coupling_size_MHz": 7.69, "highest_NQR_line_MHz": 2.23}, "O5": {"Vzz_1e21_V_per_m2": -11.1, "asymmetry": 0.73, "isotope": "17O", "quadrupole_coupling_size_MHz": 6.87, "highest_NQR_line_MHz": 1.9}, "O6": {"Vzz_1e21_V_per_m2": -10.9, "asymmetry": 0.74, "isotope": "17O", "quadrupole_coupling_size_MHz": 6.72, "highest_NQR_line_MHz": 1.86}, "O7": {"Vzz_1e21_V_per_m2": -12.1, "asymmetry": 0.71, "isotope": "17O", "quadrupole_coupling_size_MHz": 7.52, "highest_NQR_line_MHz": 2.08}, "O8": {"Vzz_1e21_V_per_m2": -10.3, "asymmetry": 0.86, "isotope": "17O", "quadrupole_coupling_size_MHz": 6.35, "highest_NQR_line_MHz": 1.72}}}, "ground_state": {"method": "r²SCAN+rVV10", "program": "dft", "energy_above_hull_meV_per_atom": 127, "magnetic_order": "antiferromagnetic", "kind_of_order_is_decided_in_this_method": false}, "notes_on_the_results": {"notes": ["In 10²¹ V/m², Vzz comes out as −14.9 (asymmetry 0.71) at Yb. That isn't given as a value, since the f shell may be partly filled, and this calculation can't be relied on for which of its orbitals are filled.", "By Löwdin's projections, N1's p orbital along the axis of Vzz holds 1.51 electrons, and the two across it 1.25 each on average; N2's p orbital along the axis of Vzz holds 1.52 electrons, and the two across it 1.20 each on average. These counts move charge from anions to cations, so they compare only between sites with like neighbours, and to about 0.03 electron. In our tests such counts followed large changes of a gradient, but not always those of about 10%.", "Where the asymmetry is near 1, Vzz's sign and axis say little.", "The remaining notes are on the crystal's structure and ground state.", "The magnetic order is undecided, since the lowest states are too close to rank with confidence.", "The gap depends on the order: in r²SCAN+rVV10 and on the same k-points, another state, with a net moment of 1.0 μB per formula unit, has a gap that is 0.06 eV narrower."]}, "run_times": {"this_property": ["r²SCAN+rVV10 single point with electric field gradients (58 atoms, 80 k-points, spin-polarised): 5.7 min on 16 vCPUs (AMD EPYC).", "r²SCAN+rVV10 single point (58 atoms, 80 k-points, spin-polarised): 5.7 min on 16 vCPUs (AMD EPYC).", "Together these used 3.0 vCPU-hours."]}}